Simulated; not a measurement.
{"formula": "FeNiRh4", "space_group": "Pmmm", "property": "electric field gradients and quadrupole couplings", "method": {"name": "r²SCAN", "program": "our DFT code", "known_error": "In our tests on 74 crystals, none a known magnet or with a U, 83 quadrupole couplings lay typically 10% from the measured ones, but small ones can be far off, and in four salts with nearly degenerate d orbitals Fe's Mössbauer splittings were mostly 1.6 to 3 times too large."}, "notes": ["The gradients are for atoms at rest. Vzz is the tensor's principal value of largest size. A coupling is the size of eQVzz/h, for the isotope's tabulated quadrupole moment Q (Stone, IAEA, INDC(NDS)-0833, 2021). A site's number counts its element's sites in the structure's order.", "The gradient at Ni is less sure than the known error says. In our repeats of gradients over 0.3 × 10²¹ V/m² that passed our other checks, our DFT code's and VASP's sizes differed by over a quarter at 17 of 48 sites of Ni and 12 of 44 of Ir, against 4% of all others.", "The remaining notes are on the crystal's structure and ground state.", "r²SCAN puts the magnetic metals Cr, Fe and Co too low in energy beside many of their compounds, so one that has been made can seem unstable, most of all where that element is among its competing phases.", "r²SCAN can give a metal moments that are too large, or that the real one lacks, and can choose the wrong order."], "caution": "Some of these results are doubtful; see the notes after them.", "values": {"sites": {"Fe": {"Vzz_1e21_V_per_m2": 1.31, "asymmetry": 0.85}, "Ni": {"Vzz_1e21_V_per_m2": -1.94, "asymmetry": 0.13, "isotope": "61Ni", "quadrupole_coupling_size_MHz": 7.61, "highest_NQR_line_MHz": 3.82}, "Rh1": {"Vzz_1e21_V_per_m2": -0.97, "asymmetry": 0.67}, "Rh2": {"Vzz_1e21_V_per_m2": -1.97, "asymmetry": 0.61}}}, "structure": {"cell": {"a": 2.688, "b": 3.672, "c": 7.956}, "sites": [["Fe", "1a", 0, 0, 0], ["Ni", "1h", 0.5, 0.5, 0.5], ["Rh", "2q", 0, 0, 0.3378], ["Rh", "2t", 0.5, 0.5, 0.1665]], "relaxed_in": "r²SCAN", "starting_structure": "a calculated one from the Alexandria database"}, "ground_state": {"method": "r²SCAN", "program": "our DFT code", "energy_above_hull_meV_per_atom": 88, "magnetic_order": "ferrimagnetic"}, "notes_on_the_results": {"notes": ["Among the atoms of Ni, Vzz lies along 2 different directions.", "By Löwdin's projections, Ni's d orbitals hold 8.76 electrons, and dxy + dx²−y² − (dxz + dyz)/2 − dz² is −0.08, with z along the axis of Vzz. These counts move charge from anions to cations, so they compare only between sites with like neighbours, and to about 0.03 electron. A positive imbalance makes Vzz more positive, but uneven p orbitals, which aren't counted, often outweigh it.", "At Fe, Rh1 and Rh2, a coarser mesh of k-points may change the gradient by up to a quarter, or by 0.04 × 10²¹ V/m² where it is small.", "The gradients are those of the magnetic state, whose order, uneven filling of the orbitals or slight distortion can give a site a gradient or an asymmetry that the structure's symmetry forbids. Where it makes a site's atoms differ, the largest is given. Vzz runs from −1.94 to +1.03 at Ni, from +1.17 to +1.31 at Fe, from −0.97 to −0.65 at Rh1 and from −1.97 to +1.33 at Rh2. An NQR line leaves out the hyperfine field of that order, which would split it.", "Where the asymmetry is near 1, Vzz's sign and axis say little.", "The remaining notes are on the crystal's structure and ground state.", "In its magnetic order, a distortion shifts atoms by up to 0.01 Å, which is averaged out in the structure that is given."]}, "run_times": {"this_property": ["Our DFT code, r²SCAN single point with electric field gradients, 2 runs (24 atoms, spin-polarised): 3.5 min (300 k-points) and 5.8 min (600 k-points) on 16 vCPUs (AMD EPYC).", "Our DFT code, r²SCAN single point (24 atoms, 300 k-points, spin-polarised): 5.0 min on 16 vCPUs (AMD EPYC).", "Together these used 3.8 vCPU-hours."]}}